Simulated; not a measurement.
{"formula": "LiCaWF8", "space_group": "I-4", "property": "Bader charges", "method": {"name": "r²SCAN+U (U = 3 eV on W), with Bader's analysis of the density", "program": "our DFT code", "known_error": "In our tests on over 100 crystals, our DFT code's and VASP's mean charges of an element differed by 0.01 e in the median, and by about 0.3 e at most, in perchlorates, where our DFT code's match a calculation with all the electrons."}, "notes": ["Sites are numbered by element in the order of the structure's list, and are given only where an element's atoms differ by 0.05 e or more.", "A Bader charge is not an oxidation state: in a salt it's usually smaller, and in an alloy it also counts how the atoms share the space.", "Our own script averages the atoms' charges, and gives any maximum of the density on a bond between two like atoms of a non-metal or metalloid to those atoms.", "The values leave out spin–orbit coupling.", "The remaining notes are on the crystal's structure and ground state.", "The gap in r²SCAN+U may be too narrow, but a U on Mo or W can also open a gap in a crystal that is really a metal.", "The magnetic orders were compared without spin–orbit coupling, which is strong on W, and can change which is lowest.", "r²SCAN+U can choose the wrong magnetic order, or give one to a crystal that really has none.", "A U can give moments to a compound with one d electron that really has none, as it does the metal SrVO₃, and VO₂, whose ions really pair."], "caution": "The crystal's structure or ground state is in some doubt; see the notes after the results.", "structure": {"cell": {"a": 5.066, "c": 10.379}, "sites": [["Li", "2a", 0, 0, 0], ["Ca", "2c", 0, 0.5, 0.25], ["W", "2b", 0, 0, 0.5], ["F", "8g", 0.1403, 0.193, 0.6496], ["F", "8g", 0.1877, 0.7137, 0.069]], "relaxed_in": "r²SCAN+U (U = 3 eV on W)", "starting_structure": "a calculated one, made by putting other elements into a structure from the Materials Project or the Crystallography Open Database and relaxing it with the learned potential PET-OMat"}, "values": {"mean_charges_e": {"Li": 0.92, "Ca": 1.71, "W": 3.19, "F": -0.73}, "charges_of_unlike_sites_e": {"F1": -0.7, "F2": -0.76}, "mean_basin_volumes_Å3": {"Li": 3.1, "Ca": 11.4, "W": 8.9, "F": 13.7}}, "ground_state": {"method": "r²SCAN+U", "program": "our DFT code", "energy_above_hull_meV_per_atom": 14, "magnetic_order": "ferromagnetic", "kind_of_order_is_decided_in_this_method": false}, "notes_on_the_results": {"notes": ["The remaining notes are on the crystal's structure and ground state.", "The magnetic order is undecided, since the lowest states are too close to rank with confidence."]}, "run_times": {"this_property": ["Our DFT code, r²SCAN+U single point with Bader charges (11 atoms, 288 k-points, spin-polarised): 81 s on 4 vCPUs (Intel Xeon)."]}}